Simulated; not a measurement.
{"formula": "Nb6C2N", "space_group": "P-3m1", "property": "orbital make-up of the electronic states", "method": {"name": "r²SCAN, with Löwdin's projections of the states", "program": "our DFT code", "known_error": "In our tests on 61 crystals, our DFT code and VASP agreed within 0.05 eV on a centre and 1 point on a share nine times in ten, but another choice of orbitals often changes a share by 10 to 60% of itself, and typically moves a centre by 0.1 eV, or by 0.3 for an early metal's d and 0.7 for a metal's p."}, "notes": ["Our DFT code projects the states on free atoms' orbitals, made orthogonal by Löwdin's method, and our own script averages over energy, so counts and shares are approximate.", "A shell's centre is the mean energy of the middle 80% of its filled states, over all its element's atoms, and its marks are the means around their 10% and 90% points. Its count includes its share of the bonds, so a formally empty shell has one too.", "What a shell has below the lowest energy that is counted, as in the 2s bands of N, O and F, is left out, so its count can be short.", "Energies are from the Fermi level, and states are counted down to −12 eV. A shell may have gaps between its marks, so its centre is a mean and needn't be a level. Weight in a distant band can pull a mark far out, and the centre too.", "Densities of states are of both spins, and are converged to about 5%, except beside narrow peaks and in dips. Those at the Fermi level are averaged over about 0.1 eV, so beside a steep edge they take in its tail.", "The rest of the states lies in shells that aren't named, such as most elements' outer s, or in no orbital, as between the atoms. Most metals' empty p shells aren't projected on, so their neighbours' counts and shares take in part of that weight."], "values": {"filled_shells": {"Nb 4d": {"electrons_per_atom": 4.0, "centre_eV": -2.76, "lower_mark_eV": -6.5, "upper_mark_eV": -0.7}, "C 2p": {"electrons_per_atom": 3.2, "centre_eV": -4.48, "lower_mark_eV": -5.8, "upper_mark_eV": -2.6}, "N 2p": {"electrons_per_atom": 4.0, "centre_eV": -5.9, "lower_mark_eV": -6.7, "upper_mark_eV": -3.7}}, "states_at_the_fermi_level_per_eV_per_atom": 0.34, "mean_states_per_eV_per_atom_in_ranges_from_the_fermi_level": {"−1.5 to 0 eV": 0.6, "−0.3 to 0 eV": 0.33, "0 to 0.3 eV": 0.41, "0 to 1.5 eV": 0.52}, "shares_at_the_fermi_level_percent": {"Nb 4d": 86, "C 2p": 3, "N 2p": 1, "the rest": 10}, "states_at_the_fermi_level_per_eV_per_atom_of_its_element": {"Nb 4d": 0.44, "C 2p": 0.043, "N 2p": 0.045}}, "structure": {"cell": {"a": 9.357, "c": 4.932}, "sites": [["Nb", "6i", 0.112, 0.888, 0.2508], ["Nb", "6i", 0.2222, 0.7778, 0.7479], ["Nb", "6i", 0.4454, 0.5546, 0.2523], ["C", "6g", 0.3327, 0, 0], ["N", "1a", 0, 0, 0], ["N", "2d", "1/3", "2/3", 0.5026]], "relaxed_in": "r²SCAN", "starting_structure": "a calculated one from the Alexandria database"}, "ground_state": {"method": "r²SCAN", "program": "our DFT code", "energy_above_hull_meV_per_atom": 5, "magnetic_order": "none"}, "notes_on_the_results": {"notes": ["Within 1.5 eV of the Fermi level the density of states, per eV and atom and averaged over about 0.1 eV, is highest (1.05) at −1.30 eV. It stays above half of that from −2.68 to −0.63 eV, which reaches beyond those 1.5 eV. Within 1.5 eV of the Fermi level it is lowest (0.31) at −0.45 eV."]}, "run_times": {"this_property": ["Our DFT code, r²SCAN single point with density of states (27 atoms, 175 k-points, 832-point k-mesh for the density of states): 35 s on 16 vCPUs (AMD EPYC)."]}}